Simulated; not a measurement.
{"film": "amorphous InGaZnO₄ of low density (4.75 g/cm³)", "defect": "one H in an oxygen vacancy", "method": "Plane-wave PAW DFT in VASP 6.6.1, with the potentials In_d, Ga_d_GW, Zn, O and H, at 450 eV, in a periodic amorphous cell of about 72 metal atoms, made self-consistent at the one k-point (¼, ¼, ¼). Each run begins with a rough one in PBEsol, which in a charged cell gives a BRMIX warning, as it starts from neutral atoms. Every run is a single point at a structure that r²SCAN relaxed in our DFT code, in a cell that a learned potential had quenched. A defect's structure is a minimum from a search about one site. It needn't be the lowest there, nor its charge the stable one. The cell has one defect for about 100 O, and a uniform background cancels any charge. Its O are matched to the perfect film's by the least movement, which also names any vacant site, and a distance from the defect is from the nearest of that site and its H. r²SCAN and LAK are meta-GGAs, and HSE06 is a screened hybrid. A quadrupole coupling, as NMR sees it, is C_Q = eQV_zz/h, where V_zz is the largest principal value in size of the electric field gradient at the nucleus, with the atoms at rest and no spin. η is that tensor's asymmetry, from 0 to 1, and near 1 the sign of C_Q means little. Q is 2.85783 for ²H, −25.58 for ¹⁷O, 772 for ¹¹⁵In, 107 for ⁷¹Ga and 122 for ⁶⁷Zn, in mb (Pyykkö, Mol. Phys. 116, 1328, 2018), the last good to 8%. The cores are frozen, so their polarisation is left out. The atoms described are any H, any hydroxyl's O, the nearest metal to any H on metal and, where electrons are trapped, the nearby metal or pair of metals whose spheres gain most s electrons in r²SCAN. Beside an H, those must also match the metals that hold the electrons in our DFT code. If that leaves no O or no metal, the most changed one is added, which is that within 4 Å whose 1s level the defect moves most, up or down. In, Ga and Zn count as bonded to O within 2.65, 2.35 and 2.5 Å, and to H within 2.45, 2.2 and 2.25, and H to O within 1.3.", "film's_making": "The film is modelled by 8 cubic, periodic and stoichiometric cells of 168 atoms, with no surface and no hydrogen of their own. A learned potential cooled each from a melt, at 10 K/ps from 1,900 to 700 K, in a swollen box that it then released, which left it less dense, with wider voids. r²SCAN relaxed the cells to zero pressure, though a cube keeps a shear stress of about 1 GPa, and aged them: it put a vacancy (neutral, and +2) or a proton at each O, or a hydride beside each metal atom, relaxed, undid that and relaxed again, and kept any form that was over 0.04 eV lower with no O–O or metal–metal bond. A wider search can still find lower ones. A sputtered or ALD film isn't made so, and its structure may differ.", "known_errors": "Against PySCF's r²SCAN with all electrons in 11 small molecules, the gradients at In, Ga and Zn were on average 10 to 12% too small with the usual potentials, and 2 to 4% with semicore ones, which free the next s and p shells. With either they were about 4% too small at O, and 3% too large at H. In four cells of amorphous InGaZnO₄, semicore potentials raised In's by 10%, Ga's by 9% and Zn's by 4%. No value here is corrected for that. In five defects' cells with the usual potentials, a cutoff of 600 eV or four k-points moved an element's in r²SCAN by under 1% on average. No larger cell was tried, and no second code has repeated a film.", "lab_check": "Against seven measured couplings of Zn, Ga and O in crystalline oxides and hydroxides, r²SCAN's median miss was 20%, which misses our bar of 15%, LAK's 20% and HSE06's 18%. r²SCAN's were 20 to 26% too small at three Ga, 43% at the one Zn, and up to 17% too large at three O. With semicore potentials, which we tried afterwards, its median miss was 18%. We found none at In or H, or in a film.", "series": "Quadrupole couplings: single H atoms in oxygen vacancies in amorphous InGaZnO₄ of low density (4.75 g/cm³)", "cell": {"name": "cell 4, site 166", "atoms_with_no_defect": "In24 Ga24 Zn24 O96", "side_Å": 13.71, "film's_density_g/cm³": 4.75}, "charge": "+1", "hydrogen_is": "H on metal", "metals_about_the_vacant_site_in_the_perfect_film": "GaZn3", "atoms_within_4_Å_of_the_defect_or_described_below,_by_their_numbers_in_this_cell,_xyz_in_Å": "the vacant site: -0.20 -0.17 -0.41; H 167: 0.00 0.00 0.00; Ga 43: 1.05 0.98 -0.82; Zn 63: 0.33 -1.70 0.72; Zn 69: -1.60 1.18 0.80; Zn 49: -0.18 -0.88 -2.87; O 139: 0.94 0.56 -2.60; O 108: -0.97 -2.82 -0.26; O 151: 2.68 0.75 -0.06; O 81: -0.37 2.37 1.68; O 94: -0.14 -1.57 2.52; O 120: -1.61 2.47 -0.61; O 80: -2.67 -0.13 1.59; O 163: 1.02 2.80 -1.13; O 130: 2.25 -2.21 0.52; O 113: 1.07 -2.27 -2.46; Ga 32: -0.10 3.58 0.20; Zn 60: -1.64 -0.62 3.14; O 164: -1.81 -1.24 -3.63; In 19: 0.42 -3.87 -1.33; In 14: 3.87 -0.96 -0.30", "nuclei": [{"nucleus": "²H of atom 167", "is": "an H on metal", "neighbours_(and_how_many_O_each_metal_has)": "Ga at 1.65 Å (3 O), Zn at 1.88 Å (3 O), Zn at 2.14 Å (3 O); nearest O at 2.78 and 2.82 Å", "C_Q_MHz": {"r²SCAN": 0.057, "LAK": 0.059, "HSE06": 0.059}, "η": {"r²SCAN": 0.51, "LAK": 0.51, "HSE06": 0.53}}, {"nucleus": "¹⁷O of atom 139", "is": "the most changed O within 4 Å", "neighbours_(and_how_many_O_each_metal_has)": "Ga at 1.84 Å (3 O), Zn at 1.84 Å (3 O), In at 2.07 Å (5 O)", "from_the_defect_Å": 2.57, "in_the_perfect_film": "Ga at 1.85 Å (4 O), Zn at 1.96 Å (4 O), In at 2.04 Å (5 O)", "moved_from_there_Å": 0.22, "in_the_perfect_film_in_r²SCAN": {"C_Q_MHz": 3.2, "η": 0.6}, "C_Q_MHz": {"r²SCAN": 4.09, "LAK": 3.77, "HSE06": 4.23}, "η": {"r²SCAN": 0.34, "LAK": 0.35, "HSE06": 0.34}}, {"nucleus": "⁷¹Ga of atom 43", "is": "the nearest metal to an H on metal", "neighbours": "O at 1.81, 1.84 and 1.84 Å; H at 1.65 Å; nearest metal In at 2.97 Å", "from_the_defect_Å": 1.65, "in_the_perfect_film": "O at 1.81, 1.84, 1.85 and 1.86 Å; nearest metal Zn at 2.70 Å", "moved_from_there_Å": 0.21, "in_the_perfect_film_in_r²SCAN": {"C_Q_MHz": 17.8, "η": 0.22}, "C_Q_MHz": {"r²SCAN": 15.5, "LAK": 15.6, "HSE06": 16.1}, "η": {"r²SCAN": 0.45, "LAK": 0.44, "HSE06": 0.44}}], "other_atoms_within_4_Å": {"columns": "the atom (and its neighbours), its distance from the defect in Å, C_Q in MHz in the perfect film in r²SCAN, the same here in r²SCAN, LAK and HSE06, and η here in r²SCAN", "rows": ["Zn 63 (3 O and 1 H, was 4 O) 1.88 -16.5 27.3 27.4 27.7 0.49", "Zn 69 (3 O and 1 H, was 4 O) 2.14 -18.5 43.5 43.8 44.4 0.61", "Zn 49 (3 O, was 4 O) 2.56 -20.5 58.0 58.6 58.8 0.43", "O 108 (InZn2) 2.76 5.25 5.71 5.27 5.92 0.54", "O 151 (InGa2) 2.78 4.04 4.28 3.89 4.49 0.05", "O 81 (Ga2Zn) 2.93 5.17 4.72 4.27 4.90 0.77", "O 94 (InZn2) 2.97 5.52 5.55 4.97 5.80 0.37", "O 120 (Ga2Zn) 2.99 3.90 3.76 3.44 3.92 0.62", "O 80 (GaZn2) 3.11 3.92 3.73 3.44 3.85 0.64", "O 163 (InGa2) 3.19 4.19 4.19 3.95 4.35 0.30", "O 130 (InGaZn) 3.19 5.52 5.79 5.29 6.04 0.05", "O 113 (InGaZn) 3.20 4.28 4.27 4.00 4.39 0.47", "Ga 32 (5 O) 3.59 -8.2 -10.6 -10.7 -11.2 0.68", "Zn 60 (4 O) 3.60 23.1 23.8 24.4 24.3 0.32", "O 164 (In2Zn) 3.75 5.42 4.90 4.49 5.09 0.35", "In 19 (4 O) 3.86 170 159 155 170 0.78", "In 14 (5 O) 3.99 235 242 237 254 0.60"]}, "run_times": ["r²SCAN ground state, with core levels and field gradients, in VASP, 2 runs (168 atoms): 566 to 837 s each on 16 vCPUs (Intel Xeon).", "LAK ground state, with core levels and field gradients, in VASP (168 atoms): 809 s on 16 vCPUs (AMD EPYC).", "HSE06 ground state, with core levels and field gradients, in VASP (168 atoms): 1,825 s on 16 vCPUs (Intel Xeon)."]}